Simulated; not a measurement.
{"formula": "AgSn(SO4)2", "space_group": "R-3", "property": "altermagnetism and spin splitting", "method": {"name": "r²SCAN", "program": "dft", "known_error": "Its classing of a given order agreed with a second analysis for all 137 antiferromagnets in our tests, so it is as sure as the calculated order and structure."}, "notes": ["The values leave out spin–orbit coupling.", "The remaining notes are on the crystal's structure and ground state.", "r²SCAN can choose the wrong magnetic order, or give one to a crystal that really has none."], "caution": "The crystal's structure or ground state is in some doubt; see the notes after the results.", "values": {"is_altermagnet": false, "largest_spin_moment_within_a_sphere_μB": 0.22}, "structure": {"cell": {"a": 4.923, "c": 21.672}, "sites": [["Ag", "3a", 0, 0, 0], ["Sn", "3b", 0, 0, 0.5], ["S", "6c", 0, 0, 0.2529], ["O", "6c", 0, 0, 0.3197], ["O", "18f", 0.0093, 0.2897, 0.7714]], "relaxed_in": "r²SCAN", "starting_structure": "a calculated one from the Alexandria database"}, "ground_state": {"method": "r²SCAN", "program": "dft", "energy_above_hull_meV_per_atom": 108, "magnetic_order": "antiferromagnetic"}, "notes_on_the_results": {"notes": ["In the calculated order, spins are parallel out to 4.92 Å, and opposed in all of the Sn–Sn pairs at 7.76 Å and in none at 8.53 Å. The real crystal's pattern can be another.", "It isn't an altermagnet, since a translation takes one spin's atoms to the other's, which makes the two spins' bands the same at every k-point. None of the orders that were searched is one.", "The remaining notes are on the crystal's structure and ground state.", "In r²SCAN, a gap as narrow as this crystal's is often half the real one, or less."]}}